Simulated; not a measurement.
{"formula": "CsAgH2Cl4", "space_group": "I222", "property": "effective masses", "method": {"name": "r²SCAN+rVV10 without spin–orbit coupling or phonons, as the bare bands' conductivity masses, averaged over each edge's carriers at 300 K", "program": "The DFT code and BoltzTraP2 26.3.1", "known_error": "We have no test on bands as narrow as its holes', whose masses depend strongly on the functional, and whose real carriers often hop as small polarons, while in our tests the electrons' masses of 12 semiconductors were 8% off HSE06's."}, "notes": ["A carrier's mass is the harmonic mean over directions.", "The distance to the next band is the least at one k-point, among the states within 0.1 eV of the edge.", "Coordinates of k are in the reciprocal axes of the conventional cell.", "The remaining notes are on the crystal's structure and ground state.", "r²SCAN+rVV10 puts Cu's and Ag's filled d levels too high, so such a compound's gap is typically 1 to 2 eV too narrow, and can close."], "values": {"electron_mass_mₑ": 0.5, "electron_masses_by_direction_mₑ": {"along a": 0.44, "along c": 0.5, "along b": 0.55}, "electron_density_of_states_mass_mₑ": 0.49, "effective_density_of_conduction_states_at_300_K_per_cm3": 8.5e+18, "conduction_bottom_at": "Γ", "distance_to_the_next_conduction_band_eV": 2.09, "hole_mass_mₑ": 8.5, "hole_masses_by_direction_mₑ": {"along a": 6.3, "along b": 9.0, "along c": 12}, "hole_density_of_states_mass_mₑ": 11, "effective_density_of_valence_states_at_300_K_per_cm3": 8.8e+20, "valence_top_at": "near k = (0.61, 0, 0)", "distance_to_the_next_valence_band_eV": 0.49}, "structure": {"cell": {"a": 5.821, "b": 7.895, "c": 8.773}, "sites": [["Cs", "2a", 0, 0, 0], ["Ag", "2c", 0, 0, 0.5], ["H", "4j", 0, 0.5, 0.1748], ["Cl", "8k", 0.1962, 0.3661, 0.8189]], "relaxed_in": "r²SCAN+rVV10", "starting_structure": "a calculated one from the Alexandria database"}, "ground_state": {"method": "r²SCAN+rVV10", "program": "dft", "energy_above_hull_meV_per_atom": 46, "magnetic_order": "none"}, "run_times": {"this_property": ["r²SCAN+rVV10 single point with band energies, 4 runs (8 atoms, 45 k-points): from 11 s (bands at 1 k-point) to 23 s (bands at 54 k-points) on 4 vCPUs (Intel Xeon), summing to 62 s.", "r²SCAN+rVV10 single point with band energies, 3 runs (8 atoms, 45 k-points): from 14 s (bands at 282 k-points) to 19 s (bands at 320 k-points) on 16 vCPUs (Intel Xeon), summing to 50 s.", "BoltzTraP2, band interpolation and Boltzmann transport (8 atoms, 2 bands, 400 irreducible k-points): 20 s on 4 vCPUs (AMD EPYC).", "Together these used 19 vCPU-minutes."]}}